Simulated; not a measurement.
{"formula": "Ni0.75Cu0.25WO4", "space_group": "P2/c", "property": "random alloy", "of": {"alloy": "Ni1-xCuxWO4", "x": 0.25}, "method": {"name": "r²SCAN+U (U = 2.4 eV on Ni and 3 eV on W) on a special quasirandom cell of 96 atoms, at 0 K and without the entropy of mixing; the gap is HSE06's without spin–orbit coupling, from that cell's highest filled level to its lowest empty one", "program": "The DFT code, and icet 4.0 for the arrangement", "known_error": "In our tests on 44 magnetic insulators of 3d metals, HSE06 missed the measured gap, mostly an edge of absorption, by 0.7 eV on average, and was usually too wide."}, "notes": ["The gap is that of one small arrangement, whose outermost levels may lie on a few atoms, so it can differ in a larger cell.", "In our tests two codes' mixing energies differed by up to 1.3 meV per atom, which here would be 0.04 eV in the interaction parameter.", "r²SCAN+U can choose the wrong magnetic order for an end member, or give one to a crystal that really has none.", "The cell holds only 4 Cu atoms, so it is a rough stand-in for a random alloy.", "The distances are means over each shared site's 6 nearest atoms.", "The formation energy is relative to fcc Cu, Ni's fitted energy, W's fitted energy and O₂'s fitted energy.", "r²SCAN binds monovalent Cu in oxides too weakly against divalent Cu and the metal, by about 0.1 eV for each Cu atom in our test against measurement. So it makes Cu₂O unstable against CuO and Cu, though the real one is stable."], "values": {"band_gap_eV": 3.16, "mixing_energy_meV_per_atom": 5.8, "interaction_parameter_eV_per_shared_site": 0.187, "formation_energy_eV_per_atom": -1.884, "net_spin_moment_μB_per_atom": 0.0, "mean_sizes_of_spin_moments_in_atomic_spheres_μB": {"Cu": 0.7, "Ni": 1.7}, "density_g_per_cm3": 7.92, "volume_Å3_per_atom": 10.75, "volume_above_vegards_law_percent": -0.8, "mean_nearest_neighbour_distances_Å": {"Ni–O": 2.07, "Cu–O": 2.07}}, "structure": {"cell": {"a": 4.614, "b": 5.704, "c": 4.903, "beta": 90.7}, "sites": [[{"Ni": 0.75, "Cu": 0.25}, "2e", 0, 0.1598, 0.25], ["W", "2f", 0.5, 0.6789, 0.25], ["O", "4g", 0.2413, 0.125, 0.5927], ["O", "4g", 0.2814, 0.3923, 0.0662]], "relaxed_in": "r²SCAN+U", "starting_structure": "one between the relaxed NiWO4 and CuWO4, both begun in the structure of NiWO4, which is a measured one from the Crystallography Open Database"}, "ground_state": {"method": "r²SCAN+U", "program": "dft", "energy_above_hull_meV_per_atom": 8}, "notes_on_the_results": {"notes": ["The cell's spins were started in the antiferromagnetic order that was found for NiWO4. No other start was tried, so a lower state may exist, and a real alloy's spins may be disordered. The mixing energy is taken from each end member's own lowest state, which for CuWO4 is antiferromagnetic.", "The structure is the supercell's average, in NiWO4's symmetry, and the atoms lie up to 0.15 Å from its sites. A learned potential took the relaxation's first steps, and DFT finished it."]}, "run_times": {"this_property": ["r²SCAN+U single point, 15 runs: from 8 s (12 atoms, 72 k-points, light settings) to 84 s (24 atoms, 150 k-points, spin-polarised) on 4 vCPUs, summing to 5.2 min.", "r²SCAN+U single point, 6 runs (24 atoms, spin-polarised, light settings): from 7 s (36 k-points) to 10 s (45 k-points) on 16 vCPUs (AMD EPYC), summing to 53 s.", "r²SCAN+U relaxation (12 atoms, 72 k-points, spin-polarised, 7 steps): 41 s on 4 vCPUs (Intel Xeon Platinum 8488C).", "r²SCAN+U single point with band energies, 3 runs (24 atoms, spin-polarised): from 61 s (150 k-points, bands at 26 k-points) to 69 s (24 k-points, bands at 15 k-points) on 4 vCPUs, summing to 3.3 min.", "r²SCAN+U+SOC single point with band energies (24 atoms, 24 k-points, bands at 15 k-points): 99 s on 16 vCPUs (AMD EPYC).", "The learned potential PET-MAD, first guess at the structure, which DFT may not use (12 atoms): 11 s on 4 vCPUs (AMD EPYC).", "r²SCAN+U single point, 8 runs (12 atoms): from 10 s (144 k-points, light settings) to 21 s (144 k-points, spin-polarised, light settings) on 4 vCPUs (AMD EPYC), summing to 2.0 min.", "r²SCAN+U single point, 20 runs (spin-polarised): from 11 s (24 atoms, 80 k-points, light settings) to 10 min (96 atoms, 4×4×4 k-mesh) on 16 vCPUs (AMD EPYC), summing to 15 min.", "r²SCAN+U relaxation, 5 runs (spin-polarised): from 16 s (12 atoms, 144 k-points, 7 steps) to 5.1 min (96 atoms, 12 k-points, 7 steps) on 16 vCPUs (AMD EPYC), summing to 7.9 min.", "r²SCAN+U single point with band energies, 5 runs (spin-polarised): from 26 s (24 atoms, 144 k-points, bands at 15 k-points) to 22 min (96 atoms, 4×4×4 k-mesh, bands at 120 k-points) on 16 vCPUs (AMD EPYC), summing to 38 min.", "The learned potential PET-OMat, relaxations of the shaken end members, with the choice of their supercell (96 atoms): 56 s on 4 vCPUs (AMD EPYC).", "icet and the learned potential PET-OMat, search for a special quasirandom structure, and its relaxation to start DFT from (96 atoms): 68 s on 4 vCPUs (AMD EPYC).", "HSE06 single point with band energies (96 atoms, 8 k-points, bands at 3 k-points, spin-polarised): 9.4 min on 32 vCPUs (AMD EPYC).", "Together these used 23 vCPU-hours.", "Of these, the runs added for a random alloy's supercell (methods run: r²SCAN+U, a learned potential, HSE06) used 22 vCPU-hours.", "A calculation may also rest on runs that weren't added for it.", "Its runs, timed or not, include those on its pure end members."]}}